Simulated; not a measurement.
{"formula": "C10H9BrN4OS", "space_group": "P-1", "property": "Bader charges", "method": {"name": "r²SCAN+rVV10, with Bader's analysis of the density", "program": "our DFT code", "known_error": "In our tests on over 100 crystals, our DFT code's and VASP's mean charges of an element differed by 0.01 e in the median, and by about 0.3 e at most, in perchlorates, where our DFT code's match a calculation with all the electrons."}, "notes": ["Sites are numbered by element in the order of the structure's list, and are given only where an element's atoms differ by 0.05 e or more.", "A Bader charge is not an oxidation state: in a salt it's usually smaller, and in an alloy it also counts how the atoms share the space.", "Our own script averages the atoms' charges, and gives any maximum of the density on a bond between two like atoms of a non-metal or metalloid to those atoms.", "The remaining notes are on the crystal's structure and ground state.", "In a crystal of molecules, the gap in r²SCAN+rVV10 was typically 35 to 45% narrower than by G₀W₀ in our tests."], "structure": {"cell": {"a": 6.732, "b": 6.957, "c": 12.339, "alpha": 82.98, "beta": 87.71, "gamma": 82.46}, "sites": [["C", "2i", 0.0614, 0.2292, 0.4798], ["C", "2i", 0.0857, 0.2449, 0.7506], ["C", "2i", 0.1628, 0.1595, 0.8543], ["C", "2i", 0.1937, 0.2847, 0.9322], ["C", "2i", 0.1969, 0.9543, 0.8828], ["C", "2i", 0.2221, 0.6758, 0.4291], ["C", "2i", 0.2531, 0.2058, 0.0352], ["C", "2i", 0.2561, 0.88, 0.9884], ["C", "2i", 0.2704, 0.1433, 0.4624], ["C", "2i", 0.2829, 0.004, 0.0641], ["H", "2i", 0.0489, 0.4034, 0.7362], ["H", "2i", 0.1214, 0.8971, 0.744], ["H", "2i", 0.1678, 0.4414, 0.9092], ["H", "2i", 0.2802, 0.7234, 0.0099], ["H", "2i", 0.3021, 0.1383, 0.3756], ["H", "2i", 0.2969, -0.0029, 0.5069], ["H", "2i", 0.3285, 0.9436, 0.1459], ["H", "2i", 0.3571, 0.5515, 0.5787], ["H", "2i", 0.373, 0.2299, 0.4954], ["O", "2i", 0.1711, 0.8263, 0.8139], ["N", "2i", 0.0277, 0.7658, 0.4182], ["N", "2i", 0.0587, 0.135, 0.676], ["N", "2i", 0.0632, 0.6851, 0.5949], ["N", "2i", 0.2351, 0.6287, 0.538], ["S", "2i", 0.3987, 0.6447, 0.331], ["Br", "2i", 0.2993, 0.3687, 0.1422]], "relaxed_in": "r²SCAN+rVV10", "starting_structure": "a measured one from the Crystallography Open Database"}, "values": {"mean_charges_e": {"C": 0.29, "H": 0.2, "O": -1.2, "N": -0.85, "S": -0.01, "Br": -0.08}, "charges_of_unlike_sites_e": {"C1": 1.07, "C2": 0.64, "C3": 0.02, "C4": 0.01, "C5": 0.61, "C6": 0.66, "C7": -0.1, "C8": 0.01, "C9": 0.01, "C10": 0.0, "H1": 0.14, "H2": 0.63, "H3": 0.1, "H4": 0.09, "H5": 0.09, "H6": 0.06, "H7": 0.09, "H8": 0.5, "H9": 0.06, "N1": -0.94, "N2": -0.82, "N3": -0.74, "N4": -0.89}, "mean_basin_volumes_Å3": {"C": 9.3, "H": 5.4, "O": 17.6, "N": 12.7, "S": 32.1, "Br": 35.9}}, "ground_state": {"method": "r²SCAN+rVV10", "program": "our DFT code", "energy_above_hull_meV_per_atom": 306, "magnetic_order": "none"}, "notes_on_the_results": {"notes": ["The basins leave out 2% of the cell, where the density is under 0.001 electrons per bohr³.", "The remaining notes are on the crystal's structure and ground state.", "Its volume ends 5% smaller than in the measured structure from which it began. The calculation leaves out thermal and zero-point expansion."]}, "run_times": {"this_property": ["Our DFT code, r²SCAN+rVV10 single point with Bader charges (52 atoms, 90 k-points): 38 s on 16 vCPUs (AMD EPYC)."]}}